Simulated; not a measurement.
{"formula": "BeP", "space_group": "C2/m", "property": "effective masses", "method": {"name": "r²SCAN without spin–orbit coupling or phonons, as the bare bands' conductivity masses, averaged over each edge's carriers at 300 K", "program": "The DFT code and BoltzTraP2 26.3.1"}, "notes": ["A carrier's mass is the harmonic mean over directions.", "The distance to the next band is the least at one k-point, among the states within 0.1 eV of the edge.", "Coordinates of k are in the reciprocal axes of the conventional cell."], "caution": "Some of these results are doubtful; see the notes after them.", "structure": {"cell": {"a": 4.985, "b": 5.498, "c": 4.996, "beta": 119.49}, "sites": [["Be", "4g", 0, 0.2132, 0], ["P", "4i", 0.1729, 0, 0.7435]], "relaxed_in": "r²SCAN", "starting_structure": "a calculated one from the Alexandria database"}, "values": {"electron_mass_mₑ": 0.4, "electron_masses_by_direction_mₑ": {"along b": 0.37, "at 17° from a": 0.38, "at 17° from the normal to the ab plane": 0.44}, "electron_density_of_states_mass_mₑ": 0.63, "effective_density_of_conduction_states_at_300_K_per_cm3": 1.3e+19, "conduction_bottom_at": "near k = (0.09, 1, 0.18)", "distance_to_the_next_conduction_band_eV": 3.18, "hole_mass_mₑ": 0.38, "hole_masses_by_direction_mₑ": {"at 3° from [101]": 0.2, "along b": 0.66, "at 3° from [10−1]": 0.69}, "hole_density_of_states_mass_mₑ": 0.96, "effective_density_of_valence_states_at_300_K_per_cm3": 2.4e+19, "valence_top_at": "near k = (0, 0.25, 0.5)", "distance_to_the_next_valence_band_eV": 0.44}, "ground_state": {"method": "r²SCAN", "program": "dft", "energy_above_hull_meV_per_atom": 65, "magnetic_order": "none"}, "notes_on_the_results": {"notes": ["The gap of these bands, 0.36 eV, is well under HSE06's with spin–orbit coupling, 0.73, so a light band's mass is probably too light.", "The remaining notes are on the crystal's structure and ground state.", "In r²SCAN, a gap as narrow as this crystal's is often half the real one, or less."], "on_the_method": {"known_error": "These bands' gap is far from HSE06's, which our tests don't cover, and a light band's mass can then be off by a factor of two or more."}}, "run_times": {"this_property": ["r²SCAN single point with band energies, 6 runs (4 atoms, 360 k-points): from 6 s (bands at 2 k-points) to 14 s (bands at 320 k-points) on 4 vCPUs (Intel Xeon), summing to 64 s.", "BoltzTraP2, band interpolation and Boltzmann transport (4 atoms, 2 bands, 769 irreducible k-points): 16 s on 4 vCPUs (AMD EPYC).", "Together these used 5.3 vCPU-minutes."]}}